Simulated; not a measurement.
{"formula": "TlIn2I3", "space_group": "P2_1/m", "property": "Bader charges", "method": {"name": "r²SCAN+rVV10, with Bader's analysis of the density", "program": "our DFT code", "known_error": "In our tests on over 100 crystals, our DFT code's and VASP's mean charges of an element differed by 0.01 e in the median, and by about 0.3 e at most, in perchlorates, where our DFT code's match a calculation with all the electrons."}, "notes": ["A Bader charge is not an oxidation state: in a salt it's usually smaller, and in an alloy it also counts how the atoms share the space.", "Our own script averages the atoms' charges, and gives any maximum of the density on a bond between two like atoms of a non-metal or metalloid to those atoms.", "The values leave out spin–orbit coupling.", "The remaining notes are on the crystal's structure and ground state.", "Without spin–orbit coupling, the gap in r²SCAN+rVV10 of a halide of Tl or Pb is typically about 10% too narrow.", "With spin–orbit coupling a gap in r²SCAN+rVV10 is usually too narrow, so it needn't be nearer the real one than the gap without."], "structure": {"cell": {"a": 6.818, "b": 4.804, "c": 13.616, "beta": 96.95}, "sites": [["Tl", "2e", 0.0837, 0.25, 0.2012], ["In", "2e", 0.29, 0.25, 0.8678], ["In", "2e", 0.3332, 0.25, 0.5341], ["I", "2e", 0.5718, 0.25, 0.2848], ["I", "2e", 0.7365, 0.25, 0.9539], ["I", "2e", 0.9092, 0.25, 0.6153]], "relaxed_in": "r²SCAN+rVV10", "starting_structure": "a calculated one from the Alexandria database"}, "values": {"mean_charges_e": {"Tl": 0.56, "In": 0.61, "I": -0.59}, "mean_basin_volumes_Å3": {"Tl": 30.2, "In": 28.4, "I": 44.8}}, "ground_state": {"method": "r²SCAN+rVV10", "program": "our DFT code", "energy_above_hull_meV_per_atom": 3, "magnetic_order": "none"}, "run_times": {"this_property": ["Our DFT code, r²SCAN+rVV10 single point with Bader charges (12 atoms, 80 k-points): 16 s on 16 vCPUs (Intel Xeon)."]}}